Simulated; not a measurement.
{"formula": "Li3HoBi2S6", "space_group": "C2/m", "property": "effective masses", "method": {"name": "r²SCAN without spin–orbit coupling or phonons, as the bare bands' conductivity masses, averaged over each edge's carriers at 300 K", "program": "Our DFT code and BoltzTraP2 26.3.1", "known_error": "Without spin–orbit coupling, masses in compounds of Tl, Pb, Bi, Po or At can be far off, and in our tests on two lead chalcogenides were about four times the measured ones or more."}, "notes": ["A carrier's mass is the harmonic mean over directions.", "The distance to the next band is the least at one k-point, among the states within 0.1 eV of the edge.", "Spin–orbit coupling on its heavy atoms can change the masses markedly.", "Real 4f levels, which are left out, can lie within the gap, and then take the place of a band edge.", "Coordinates of k are in the reciprocal axes of the conventional cell.", "The remaining notes are on the crystal's structure and ground state.", "Ho is calculated as trivalent, with its 4f electrons held in the core, so their moment and levels are left out. Its PAW file is pslibrary's, regenerated with an added f projector that was set by agreement with VASP.", "Without spin–orbit coupling, the gap in r²SCAN of a compound of Pb, Bi or Po can be far wider than the real one, as it is in PbTe and Bi₂Te₃.", "With spin–orbit coupling a gap in r²SCAN is usually too narrow, so it needn't be nearer the real one than the gap without.", "The ground state's values with spin–orbit coupling are our DFT code's without it, plus the changes that VASP finds in r²SCAN, since our DFT code can't add it with our PAW files that hold 4f electrons in the core."], "caution": "The crystal's structure or ground state is in some doubt; see the notes after the results.", "structure": {"cell": {"a": 6.837, "b": 11.85, "c": 6.655, "beta": 110.05}, "sites": [["Li", "2a", 0, 0, 0], ["Li", "4g", 0, 0.3252, 0], ["Ho", "2d", 0, 0.5, 0.5], ["Bi", "4h", 0, 0.1657, 0.5], ["S", "4i", 0.2599, 0, 0.755], ["S", "8j", 0.2481, 0.3378, 0.7568]], "relaxed_in": "r²SCAN", "starting_structure": "a calculated one from the Alexandria database"}, "values": {"electron_mass_mₑ": 0.51, "electron_masses_by_direction_mₑ": {"at 2° from a": 0.34, "along b": 0.37, "at 2° from the normal to the ab plane": 4.5}, "electron_density_of_states_mass_mₑ": 0.96, "effective_density_of_conduction_states_at_300_K_per_cm3": 2.3e+19, "conduction_bottom_at": "Γ", "distance_to_the_next_conduction_band_eV": 0.67, "hole_mass_mₑ": 0.48, "hole_masses_by_direction_mₑ": {"at 10° from a": 0.23, "at 10° from the normal to the ab plane": 0.92, "along b": 1.2}, "hole_density_of_states_mass_mₑ": 0.66, "effective_density_of_valence_states_at_300_K_per_cm3": 1.3e+19, "valence_top_at": "zone-boundary point k = (0, 1, 0)", "distance_to_the_next_valence_band_eV": 0.72}, "ground_state": {"method": "r²SCAN", "program": "our DFT code", "energy_above_hull_meV_per_atom": 3, "magnetic_order_without_4f_moments": "none"}, "notes_on_the_results": {"notes": ["The remaining notes are on the crystal's structure and ground state.", "The ground state's band edges weren't searched for again with spin–orbit coupling, so its gap with that may be too wide."]}, "run_times": {"this_property": ["Our DFT code, r²SCAN single point with band energies, 5 runs (12 atoms, 36 k-points): from 9 s (bands at 76 k-points) to 27 s (bands at 320 k-points) on 16 vCPUs (Intel Xeon), summing to 86 s.", "Our DFT code, r²SCAN single point with band energies (12 atoms, 36 k-points, bands at 1 k-point): 12 s on 4 vCPUs (Intel Xeon).", "BoltzTraP2, band interpolation and Boltzmann transport (12 atoms, 4 bands, 598 irreducible k-points): 7 s on 4 vCPUs (AMD EPYC).", "Together these used 24 vCPU-minutes."]}}